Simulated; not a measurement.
{"formula": "La2ScSi2", "space_group": "Immm", "property": "relaxed structure and formation energy", "method": {"name": "r²SCAN", "program": "dft", "known_error": "On alloys and other crystals with few anions or none in our tests, it missed measured formation enthalpies by 0.05 eV per atom and volumes by 1.5% on average. Its competing phases and elements may have used any of our builds. Put on one zero, their energies agreed within 0.13 meV per atom in nine of ten, but about one magnetic run in fifty ended in another state."}, "notes": ["A learned potential took the relaxation's first steps, and DFT finished it. No distortion of lower symmetry was looked for, except any that an order of spins or orbitals brings, so the crystal may be unstable against one.", "The hull is built from a list of measured and predicted phases of these elements, in the same method. Most of those were relaxed by a learned potential and then loosely by DFT, which in a few left the potential's cell as it was.", "In our tests the cohesive energies of 22 transition metals missed by 0.4 eV per atom on average, and a compound carries its elements' errors in proportion.", "The states at the Fermi level are averaged over about 0.1 eV.", "The formation energy is relative to double hcp La, hcp Sc (ferromagnetic in r²SCAN, unlike the real metal; the moments lower that metal by about 40 meV per Sc atom) and diamond Si.", "r²SCAN can give a metal moments that are too large, or that the real one lacks, and can choose the wrong order."], "caution": "Some of these results are doubtful; see the notes after them.", "structure": {"cell": {"a": 4.315, "b": 6.142, "c": 9.728}, "sites": [["La", "4i", 0, 0, 0.2952], ["Sc", "2b", 0, 0.5, 0.5], ["Si", "4g", 0, 0.2931, 0]], "relaxed_in": "r²SCAN", "before_relaxation": {"source": "a calculated one from the Alexandria database", "space_group": "Immm", "cell": {"a": 4.31, "b": 6.092, "c": 9.681}, "sites": [["La", "4i", 0, 0, 0.2947], ["Sc", "2b", 0, 0.5, 0.5], ["Si", "4g", 0, 0.2945, 0]]}}, "values": {"formation_energy_eV_per_atom": -0.733, "energy_above_hull_meV_per_atom": 29, "cohesive_energy_eV_per_atom": 4.98, "band_gap_eV": 0.0, "states_at_fermi_level_per_eV_per_atom": 0.51, "unenhanced_sommerfeld_coefficient_mJ_per_K2_per_mol_of_atoms": 1.2, "density_g_per_cm3": 4.88, "volume_Å3_per_atom": 25.78, "magnetic_order": "antiferromagnetic", "kind_of_order_is_decided_in_this_method": true, "net_moment_μB_per_formula_unit": 0.0, "dimensions_of_bonding": 3, "is_polar": false, "nearest_neighbours_Å": {"Si–Si": 2.54, "Sc–Si": 2.81, "La–Si": 3.2}, "neighbours": {"La": "6 Si (4 at 3.20 and 2 at 3.39 Å), 4 Sc (2 at 3.59 and 2 at 3.66 Å) and 5 La (4 at 3.85 and 1 at 3.99 Å)", "Sc": "4 Si at 2.81 Å and 8 La (4 at 3.59 and 4 at 3.66 Å)", "Si": "1 Si at 2.54 Å, 2 Sc at 2.81 Å and 6 La (4 at 3.20 and 2 at 3.39 Å)"}, "lowest_mixture_of_other_formulas": [{"formula": "La4Si3", "space_group": "I-43d", "share_of_atoms": 0.6, "formation_energy_eV_per_atom": -0.762, "structure_is_by_analogy": true}, {"formula": "Sc5Si3", "space_group": "P6_3/mcm", "share_of_atoms": 0.229, "formation_energy_eV_per_atom": -0.81, "structure_is_from": "the Materials Project"}, {"formula": "LaScSi", "space_group": "I4/mmm", "share_of_atoms": 0.171, "formation_energy_eV_per_atom": -0.699, "structure_is_from": "the Materials Project"}], "energy_above_that_mixture_meV_per_atom": 29}, "notes_on_the_results": {"notes": ["Another structure of this formula, one from the Materials Project in space group P4/mbm, lies 13 meV per atom below the crystal. That structure has a formation energy of −0.747 eV per atom and 25.6 Å³ per atom, and is listed with 10 atoms in its primitive cell. On its own mesh of k-points, that structure's gap is zero in r²SCAN.", "In its magnetic order, a distortion shifts atoms by up to 0.01 Å, which is averaged out in the structure that is given."]}, "run_times": {"relaxation_and_ground_state": ["The learned potential PET-MAD, first guess at the structure, which DFT may not use (5 atoms): 12 s on 4 vCPUs (Intel Xeon).", "r²SCAN single point, 8 runs: from 8 s (5 atoms, 72 k-points, spin-polarised) to 45 s (5 atoms, 768 k-points, spin-polarised) on 4 vCPUs (Intel Xeon), summing to 3.1 min.", "r²SCAN single point, 8 runs (10 atoms, spin-polarised): from 6 s (128 k-points, light settings) to 29 s (384 k-points) on 16 vCPUs, summing to 2.0 min.", "r²SCAN relaxation, 3 runs (spin-polarised): from 11 s (5 atoms, 300 k-points, 6 steps) to 41 s (10 atoms, 384 k-points, 4 steps) on 16 vCPUs, summing to 80 s.", "r²SCAN single point with band energies (10 atoms, 384 k-points, bands at 278 k-points, spin-polarised): 63 s on 16 vCPUs (Intel Xeon).", "Together these used 84 vCPU-minutes."]}}